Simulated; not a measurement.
{"formula": "SrAl2O(BO3)2", "space_group": "R-3c", "property": "vacancy", "of": {"defect": "Sr vacancy", "charge": 0}, "method": {"name": "r²SCAN supercell, relaxed in a fixed cell", "program": "dft", "known_error": "In 25 pure metals the vacancy's energy was 0.3 eV from the measured one on average and up to 1.1 eV off, and five vacancies other than O's in compounds with a gap were 0.2 to 1.1 eV too low; no alloy or metallic compound was checked, and of magnetic compounds only two oxides, whose O vacancies were 0.3 and 0.9 eV too high."}, "notes": ["It is in a supercell of 96 atoms that repeats every 9.8 Å.", "In the compound the chemical potential of Sr is at most its element's, and wherever it is lower, the vacancy costs less by as much.", "Only the neutral defect was calculated, though in a crystal with a gap a charged one may cost less.", "The remaining notes are on the crystal's structure and ground state.", "The gap in r²SCAN is typically 20 to 30% too narrow, by our tests."], "caution": "Some of these results are doubtful; see the notes after them.", "values": {"formation_energy_with_its_atom_put_in_its_element_eV": 11.57, "the_same_with_no_atom_moved_eV": 12.13, "element_as": "fcc Sr (space group Fm-3m, ferromagnetic in r²SCAN, unlike the real metal; the moments lower that metal by about 8 meV per Sr atom)", "change_of_net_moment_muB": 2.0}, "structure": {"cell": {"a": 4.915, "c": 47.997}, "sites": [["Sr", "6b", 0, 0, 0], ["Al", "12c", 0, 0, 0.215], ["B", "12c", 0, 0, 0.1327], ["O", "6a", 0, 0, 0.25], ["O", "36f", 0.0293, 0.4229, 0.0327]], "relaxed_in": "r²SCAN", "starting_structure": "a measured one from the Crystallography Open Database"}, "ground_state": {"method": "r²SCAN", "program": "dft", "energy_above_hull_meV_per_atom": 22, "magnetic_order": "none"}, "notes_on_the_results": {"notes": ["Relaxing moves the nearest atoms: 6 O by 0.12 to 0.32 Å outwards. The distances that shorten by 0.4 Å or more, to under 3.6 Å, are 2 O–Sr from 3.31 to 2.86 Å.", "The crystal's gap in r²SCAN is 5.31 eV, and the vacancy leaves 0.3 electrons in it, about 0.3 eV above the valence band, and 2.0 empty states about 0.3 eV above the valence band. Further filled levels lie up to about 0.2 eV above the valence band.", "Many real oxides, nitrides and halides trap a hole on one or two anions beside a cation's vacancy, and a functional without exact exchange tends to spread it. So such a vacancy's empty levels may lie much deeper in the gap, and nothing here shows that it is a shallow acceptor.", "A learned potential (PET-OMat) gave DFT its first guess. It also pushed the atoms around this vacancy to look for other minima, and the lowest that it reached in that way led DFT to the form that counts. Such a search can miss a still lower one. Four further starting structures for DFT had a new bond between two of the vacancy's anions. Those gave no clearly lower form. Also relaxed: the same site from its first guess, 0.04 eV higher (its largest move is O's 0.26 Å and its highest filled level lies about 0.3 eV above the valence band)."]}, "run_times": {"this_property": ["The learned potential PET-OMat, relaxations of a supercell with a vacancy (95 atoms, 1 defect position): 3.2 min on 16 vCPUs (AMD EPYC).", "r²SCAN relaxation in a fixed cell, 13 runs (4 k-points): from 11 s (95 atoms, 7 steps) to 1.7 min (95 atoms, spin-polarised, 7 steps) on 16 vCPUs, summing to 12 min.", "r²SCAN single point, 28 runs: from 15 s to 70 s (both of those: 95 atoms, 4 k-points, spin-polarised) on 16 vCPUs, summing to 15 min.", "r²SCAN single point, 2 runs (24 atoms): 7 s (16 k-points) and 15 s (64 k-points) on 4 vCPUs (Intel Xeon).", "Together these used 8.2 vCPU-hours.", "Its runs, timed or not, include those on the perfect crystal, but not any shared ones behind its element's energy."]}}